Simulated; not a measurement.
{"material": "an amorphous solid of 4.7% H, 51.9% N, 43.4% Si by atoms, at 2.8 g/cm³", "nominal_atomic_percent": {"H": 4.7, "N": 51.9, "Si": 43.4}, "how_its_cells_were_made": "Learned potentials (NEPs) cooled 6 melts of about 102 atoms (starting temperature 4000 K) at 8.8 to 35 K/ps, at the stated density. Of several coolings of each, the amorphous one of lowest energy was annealed by the learned potential PET-MAD. The amorphous ones were 4 from NEP89 and 2 from the NEP fitted to PBEsol. VASP, in r²SCAN+rVV10 without spin, then relaxed each glass's atoms at 0 K. Springs hindered gas molecules from forming while it was hot. The density is an input. So fast a quench leaves far more dangling bonds than a real film has, and the composition may really crystallise or unmix.", "cell": "Number 6 of 6. One cell's values scatter about the glass's.", "atoms_in_the_cell": {"H": 5, "N": 53, "Si": 45}, "structure": {"method": "A learned potential's quench, last relaxed in r²SCAN+rVV10 by our DFT code.", "cubic_cell_side_angstrom": 10.605, "positions_angstrom": {"H": [[4.99, 0.63, 10.31], [1.11, 0.25, 9.53], [0.8, 9.13, 0.26], [5.66, 4.78, 4.49], [9.69, 0.61, 10.34]], "N": [[10.01, 2.72, 8.32], [2.27, 6.08, 7.29], [8.07, 9.33, 10.55], [8.46, 1.66, 6.2], [2.44, 8.08, 9.13], [2.24, 3.19, 8.21], [2.63, 2.43, 1.26], [9.33, 9.82, 6.57], [4.75, 4.49, 7.99], [8.92, 10.31, 2.44], [6.98, 4.43, 2.36], [5.88, 2.81, 6.02], [8.74, 7.54, 1.92], [1.2, 8.2, 6.29], [9.68, 6.76, 6.47], [4.21, 2.29, 3.77], [0.08, 1.88, 1.71], [10.53, 8.33, 3.76], [9.7, 4.97, 1.61], [7.56, 3.78, 8.03], [6.79, 1.13, 3.8], [10.17, 8.32, 8.75], [3.44, 1.25, 6.0], [2.73, 8.38, 3.63], [0.79, 1.37, 6.42], [1.35, 5.98, 4.66], [10.49, 0.63, 4.24], [4.06, 8.29, 0.92], [8.29, 6.48, 9.94], [3.73, 9.15, 6.85], [0.59, 4.22, 6.28], [7.76, 0.78, 8.62], [7.71, 7.76, 4.57], [5.16, 6.91, 3.19], [5.36, 2.24, 1.57], [6.37, 4.4, 10.32], [5.24, 6.98, 8.95], [5.67, 10.5, 10.58], [6.4, 10.45, 6.3], [3.29, 4.05, 5.71], [1.41, 10.34, 2.18], [4.1, 4.59, 2.3], [1.42, 2.79, 4.1], [0.37, 6.64, 0.21], [3.66, 5.76, 10.42], [8.87, 5.62, 4.15], [4.29, 10.47, 2.59], [6.47, 9.07, 2.31], [8.97, 2.76, 3.37], [7.49, 8.47, 8.0], [1.62, 0.96, 10.03], [6.79, 5.91, 6.64], [7.8, 1.77, 0.97]], "Si": [[5.31, 9.03, 6.0], [8.62, 4.43, 2.93], [8.5, 8.11, 9.33], [10.19, 8.36, 7.0], [9.91, 0.68, 5.88], [0.69, 5.94, 6.35], [0.85, 8.04, 9.89], [8.14, 1.3, 2.74], [4.24, 2.65, 5.42], [2.72, 10.14, 3.3], [5.53, 5.21, 3.1], [2.56, 7.85, 7.39], [6.21, 4.22, 7.06], [0.77, 2.86, 7.34], [9.55, 1.88, 0.46], [10.6, 2.2, 3.37], [9.09, 7.31, 3.58], [3.11, 4.5, 7.4], [1.93, 1.2, 5.01], [3.86, 7.46, 9.99], [8.16, 6.36, 5.62], [1.39, 7.69, 4.5], [7.3, 0.26, 10.2], [2.96, 1.81, 9.21], [1.56, 1.18, 1.12], [0.69, 4.98, 0.71], [3.18, 0.2, 7.36], [6.85, 1.39, 5.55], [5.28, 1.23, 2.99], [8.42, 2.28, 7.84], [7.75, 10.07, 7.34], [7.93, 4.76, 9.5], [3.62, 7.42, 2.44], [9.33, 6.44, 0.77], [10.51, 9.96, 3.05], [6.17, 7.42, 7.5], [6.56, 3.3, 1.07], [6.16, 8.2, 3.85], [5.11, 9.57, 1.34], [3.86, 2.92, 2.18], [5.04, 5.27, 9.51], [9.97, 3.66, 9.81], [1.73, 4.26, 4.95], [2.95, 5.46, 1.38], [8.03, 9.06, 1.63]]}}, "density": {"method": "It's an input.", "g_per_cm3": 2.8}, "pressure": {"method": "The static pressure at that density, in r²SCAN+rVV10 by our DFT code.", "known_error": "It was within 1.5 GPa of VASP's in 19 films. It depends on the quench, and isn't a prediction of a deposited film's stress.", "gpa": -5.0}, "thermal_conductivity": {"method": "Calculated by the harmonic theory of Allen and Feldman, in r²SCAN+rVV10 without spin, by our plane-wave PAW DFT code. That relaxed the cell's atoms again at its volume, to 0.003 eV/Å, and found its force constants by perturbation theory, at 500 eV and the k-point (¼, ¼, ¼). They were interpolated to 4×4×4 wavevectors, with the long-ranged forces of the Born charges. A mode's diffusivity sums its couplings to the others by the heat flux, and we gave that sum's delta function a Gaussian's standard deviation of 1.8 meV, which is four spacings of the lower half of the modes. The modes have Bose–Einstein statistics, and the structure is frozen at every temperature. Anharmonicity, the long free paths of sound waves, any electrons' heat and a film's interfaces are left out.", "known_error": "It failed its check, and can read far too low. For 17 films of silicon nitride, silicon and carbon at room temperature, it gave a median 0.7 of the measured value, and 0.4 to 1.0 for eight in ten. It told them apart no better than one constant does. Hydrogenated silicon came out at a third of the measured value, and a bulk diamond-like carbon at under a tenth. Three carbon films read 0.8 to 1.5 at room temperature, and 0.4 to 0.9 at 100 K.", "cautions": ["Some of these results are doubtful; see the notes after them."], "at_300_k_w_per_m_k": 1.27, "along_x_y_and_z_at_300_k_w_per_m_k": [1.3, 1.29, 1.22], "by_temperature_w_per_m_k": {"100 K": 0.48, "150 K": 0.767, "200 K": 0.986, "250 K": 1.15, "300 K": 1.27, "400 K": 1.43, "500 K": 1.53, "600 K": 1.59}, "notes_on_the_results": {"cautions": ["In this cell, halving or doubling the Gaussian changes the value at 100 K by 22%."]}}, "dielectric_response": {"method": "Perturbation theory in r²SCAN+rVV10 by our DFT code, on a shifted 2×2×2 mesh, with the ions' part from the harmonic modes at Γ. One soft mode can dominate that part in a cell.", "known_error": "These weren't checked against measurements, and defect levels in a quenched cell's gap can inflate them. In 16 cells the electronic constant was a median 7% above that of a method in VASP, and the static one 11%.", "electronic_dielectric_constant": 4.67, "static_dielectric_constant": 9.25, "mean_born_charges_e": {"H": -0.13, "N": -2.57, "Si": 3.04}}, "run_times": ["r²SCAN+rVV10 relaxation, perturbation theory with a field and Allen–Feldman sums in our DFT code (103 atoms): 628 s on 16 vCPUs (AMD EPYC)."]}